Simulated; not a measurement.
{"formula": "Pt3Ag2", "space_group": "I4/mmm", "property": "Bader charges", "method": {"name": "r²SCAN, with Bader's analysis of the density", "program": "our DFT code", "known_error": "In our tests on over 100 crystals, our DFT code's and VASP's mean charges of an element differed by 0.01 e in the median, and by about 0.3 e at most, in perchlorates, where our DFT code's match a calculation with all the electrons."}, "notes": ["Sites are numbered by element in the order of the structure's list, and are given only where an element's atoms differ by 0.05 e or more.", "A Bader charge is not an oxidation state: in a salt it's usually smaller, and in an alloy it also counts how the atoms share the space.", "Our own script averages the atoms' charges, and gives any maximum of the density on a bond between two like atoms of a non-metal or metalloid to those atoms.", "Electrons between the atoms, as in an electride, count as an atom's unless the density has a maximum there.", "The values leave out spin–orbit coupling."], "caution": "The crystal's structure or ground state is in some doubt; see the notes after the results.", "values": {"mean_charges_e": {"Pt": -0.09, "Ag": 0.14}, "charges_of_unlike_sites_e": {"Pt1": 0.02, "Pt2": -0.15}, "mean_basin_volumes_Å3": {"Pt": 16.2, "Ag": 15.6}}, "structure": {"cell": {"a": 2.783, "c": 20.616}, "sites": [["Pt", "2a", 0, 0, 0], ["Pt", "4e", 0, 0, 0.404], ["Ag", "4e", 0, 0, 0.1975]], "relaxed_in": "r²SCAN", "starting_structure": "a calculated one from the Alexandria database"}, "ground_state": {"method": "r²SCAN", "program": "our DFT code", "energy_above_hull_meV_per_atom": 56, "magnetic_order": "antiferromagnetic", "kind_of_order_is_decided_in_this_method": false}, "notes_on_the_results": {"notes": ["The remaining notes are on the crystal's structure and ground state.", "Another structure of this formula, one from Alexandria in space group R-3m, lies 34 meV per atom below the crystal.", "The magnetic order is undecided, since the lowest states are too close to rank with confidence. DFT often gives a metal weak moments that the real one lacks, so this one's may not be real.", "The moments vanish in a run with spin–orbit coupling, so the magnetic order that is given may exist only without it."]}, "run_times": {"this_property": ["Our DFT code, r²SCAN single point with Bader charges (10 atoms, 800 k-points, spin-polarised): 39 s on 16 vCPUs (Intel Xeon)."]}}